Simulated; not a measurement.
{"formula": "CsZrBS4", "space_group": "P2_1/m", "property": "refractive index and optical absorption", "method": {"name": "r²SCAN by independent particles, moved to HSE06's gap, without excitons, local fields, phonons or spin–orbit coupling", "program": "dft", "known_error": "In our tests on 54 crystals with direct gaps over 1.2 eV, it missed the refractive index measured below the gap by 3% on average, while Abbe numbers were about a quarter too high, and absorption near the edge was often only half the measured."}, "notes": ["The onsets share the error of HSE06's gap. In our tests on 150 semiconductors to which it gave 1 to 4 eV, HSE06 missed the measured gap by 0.3 eV on average, and was up to about 1 eV too narrow in ionic ones.", "Coordinates of k are in the reciprocal axes of the conventional cell.", "The remaining notes are on the crystal's structure and ground state.", "The gap in r²SCAN is typically 20 to 30% too narrow, by our tests."], "values": {"refractive_index_at_long_wavelengths": 2.4, "electronic_permittivity": 5.75, "refractive_index_at_589_nm": 2.62, "refractive_index_at_589_nm_by_polarisation": {"nearly perpendicular to the ab plane": 2.44, "at 8° from a": 2.69, "along b": 2.72}, "birefringence_at_long_wavelengths": 0.172, "birefringence_at_589_nm": 0.283, "abbe_number": null, "onset_of_direct_absorption_at_1_per_μm_eV": 2.28, "onset_above_band_gap_eV": 0.24, "onset_of_direct_absorption_at_10_per_μm_eV": 3.25, "direct_absorption_at_589_nm_per_μm": 0, "efficiency_of_an_ideal_solar_cell_0.5_μm_thick_by_direct_absorption_percent": 15.0}, "structure": {"cell": {"a": 5.843, "b": 6.416, "c": 9.066, "beta": 106.05}, "sites": [["Cs", "2e", 0.2228, 0.25, 0.4405], ["Zr", "2e", 0.6799, 0.25, 0.955], ["B", "2e", 0.1377, 0.25, 0.8485], ["S", "2e", 0.1291, 0.25, 0.0579], ["S", "2e", 0.8215, 0.25, 0.7138], ["S", "4f", 0.3235, 0.0095, 0.8145]], "relaxed_in": "r²SCAN", "starting_structure": "a calculated one from the Alexandria database"}, "ground_state": {"method": "r²SCAN", "program": "dft", "energy_above_hull_meV_per_atom": 29, "magnetic_order": "none"}, "notes_on_the_results": {"notes": ["Every transition is moved up by 0.57 eV, which makes the least direct gap 2.15 eV, as in HSE06. The band gap in HSE06 is 2.04 eV, and without phonons nothing is absorbed between the two.", "The transition across r²SCAN's least direct gap, at a point near k = (0.33, 0, −0.07), is weak: its Kane energy 2|p|²/m is 0.06 eV, as a mean over polarisations. The first transition at that point whose mean Kane energy is 1 eV or more lies 2.47 eV higher.", "Some polarisation reaches 1 per μm at 2.17 eV, and at 2.96 eV all of them do, a spread of 0.78 eV. The first polarisation lies along b and the last nearly perpendicular to the ab plane, 90° apart.", "Up to 9 eV, the mean ε₂, smoothed by 0.1 eV, has peaks of 1.1 at 2.6 eV, 5.5 at 3.8 eV, 7.2 at 6.2 eV and 6.4 at 7.2 eV.", "The mean index rises by 0.2016 from 656 to 486 nm, for an Abbe number of 8.0, which doesn't count, since the crystal absorbs at or near those wavelengths.", "Sunlight (AM1.5G) offers 13.7 mA/cm² above the band gap of 2.04 eV, of which a film 500 nm thick on a mirror, with no reflection at its front, absorbs 9.4 by direct transitions. With only the radiative loss of a perfect absorber with that gap, a film's efficiency would be 15.0%."]}, "run_times": {"this_property": ["HSE06 single point with band energies (14 atoms, 54 k-points, bands at 10 k-points): 20 s on 16 vCPUs (Intel Xeon).", "r²SCAN single point with independent-particle optics (14 atoms, 60 k-points, 119 bands, k·p interpolation between the k-points): 92 s on 4 vCPUs (Intel Xeon).", "r²SCAN single point with independent-particle optics (14 atoms, 60 k-points, 1 k-point for the optics, 34 empty bands): 34 s on 4 vCPUs (Intel Xeon).", "Together these used 14 vCPU-minutes."]}}